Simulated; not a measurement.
{"formula": "C16H18Br2N2NiO2S4", "space_group": "P-1", "property": "magnetic ground state among collinear orders", "method": {"name": "r²SCAN+rVV10", "program": "dft", "known_error": "On insulators without a U in our tests, it told rightly whether a magnet has a net moment or is an antiferromagnet in 124 of 135, missed measured ordered moments by 0.4 μB on average, and gave an order to 9 of 22 that really have none. Its competing phases and elements may have used any of our builds. Put on one zero, their energies agreed within 0.13 meV per atom in nine of ten, but about one magnetic run in fifty ended in another state."}, "notes": ["The moments are spins alone, and a site's is that within a sphere whose radius is about 0.4 of its atom's shortest bond.", "A label such as S1 counts that element's sites, in the structure's order.", "Without a U, the gap in r²SCAN+rVV10 of a compound with moments on an open d shell can be several times too narrow."], "caution": "Some of these results are doubtful; see the notes after them.", "values": {"magnetic_order": "ferromagnetic", "kind_of_order_is_decided_in_this_method": false, "net_moment_μB_per_formula_unit": 2.0, "magnetisation_T": 0.044, "site_moments_μB": {"N": 0.04, "Ni": 1.45, "S1": 0.04, "S2": 0.04}, "list_of_orders": [{"order": "spins opposed in all of the Ni–Ni pairs at 6.66 Å, none at 9.03 Å and all at 9.63 Å", "energy_meV_per_magnetic_atom": -0.7}, {"order": "spins opposed in all of the Ni–Ni pairs at 6.66 Å, all at 9.03 Å and all at 9.63 Å", "energy_meV_per_magnetic_atom": -0.6}, {"order": "spins opposed in all of the Ni–Ni pairs at 6.66 Å, all at 9.03 Å and none at 9.63 Å", "energy_meV_per_magnetic_atom": -0.5}, {"order": "spins opposed in all of the Ni–Ni pairs at 6.66 Å, none at 9.03 Å and none at 9.63 Å", "energy_meV_per_magnetic_atom": -0.5}, {"order": "parallel spins", "energy_meV_per_magnetic_atom": 0}]}, "structure": {"cell": {"a": 6.658, "b": 9.028, "c": 9.625, "alpha": 75.61, "beta": 72.66, "gamma": 79.24}, "sites": [["N", "2i", 0.0592, 0.2286, 0.9191], ["H", "2i", 0.1846, 0.7188, 0.1832], ["H", "2i", 0.1455, 0.8378, 0.5369], ["H", "2i", 0.1832, 0.6478, 0.7543], ["H", "2i", 0.3031, 0.9862, 0.4318], ["H", "2i", 0.3043, 0.1975, 0.0171], ["H", "2i", 0.3979, 0.465, 0.912], ["H", "2i", 0.4096, 0.7642, 0.3071], ["H", "2i", 0.3811, 0.2178, 0.6239], ["H", "2i", 0.4488, 0.6376, 0.4722], ["Ni", "1a", 0, 0, 0], ["C", "2i", 0.0156, 0.5233, 0.2256], ["C", "2i", 0.0566, 0.6742, 0.165], ["C", "2i", 0.15, 0.5301, 0.7997], ["C", "2i", 0.2173, 0.2793, 0.9462], ["C", "2i", 0.2586, 0.9163, 0.7394], ["C", "2i", 0.2679, 0.4285, 0.8881], ["C", "2i", 0.3071, 0.868, 0.4958], ["C", "2i", 0.4556, 0.7559, 0.4086], ["O", "2i", 0.3869, 0.8634, 0.6226], ["S", "2i", 0.0004, 0.0182, 0.2465], ["S", "2i", 0.3639, 0.9107, 0.8809], ["Br", "2i", 0.1947, 0.3905, 0.3361]], "relaxed_in": "r²SCAN+rVV10", "starting_structure": "a measured one from the Crystallography Open Database"}, "ground_state": {"method": "r²SCAN+rVV10", "program": "dft", "energy_above_hull_meV_per_atom": 265}, "notes_on_the_results": {"notes": ["By their coarse meshes of k-points, the list's energies can be several meV off.", "The lowest orders that were compared lie within 1 meV per magnetic atom of each other, so in this method the crystal would order only below about 10 K, if at all, unless other pairs of spins couple more strongly.", "Its volume ends 6% smaller than in the measured structure from which it began. The calculation leaves out thermal and zero-point expansion.", "The magnetic order is undecided, since the lowest states are too close to rank with confidence. One of them has opposed spins and no net moment, and the values are for another.", "No state is clearly lower than this one, of those found from nine collinear starts. The list's distances and energies, per Ni, are from rougher runs with fewer k-points, on the structure relaxed from parallel spins. With the full k-points, and relaxed only where that promised a gain, the best other state lies 0.5 meV per Ni lower. That is so slight that parallel spins are shown by convention. The gap depends on the order: in r²SCAN+rVV10 and on the same k-points, another state, with opposed spins and no net moment, has a gap that is 0.06 eV wider. The list leaves out further states, from −0.3 up.", "Other spin states of Ni were relaxed from the one that is given, of a net 2 μB per Ni, with any net moment held. They kept its symmetry, so another distortion could lower them. The state without spin polarisation lies 913 meV per Ni higher."]}}